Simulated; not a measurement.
{"formula": "Ba2In7Ge", "space_group": "P-4m2", "property": "Bader charges", "method": {"name": "r²SCAN, with Bader's analysis of the density", "program": "our DFT code", "known_error": "In our tests on over 100 crystals, our DFT code's and VASP's mean charges of an element differed by 0.01 e in the median, and by about 0.3 e at most, in perchlorates, where our DFT code's match a calculation with all the electrons."}, "notes": ["Sites are numbered by element in the order of the structure's list, and are given only where an element's atoms differ by 0.05 e or more.", "A Bader charge is not an oxidation state: in a salt it's usually smaller, and in an alloy it also counts how the atoms share the space.", "Our own script averages the atoms' charges, and gives any maximum of the density on a bond between two like atoms of a non-metal or metalloid to those atoms.", "Electrons between the atoms, as in an electride, count as an atom's unless the density has a maximum there."], "values": {"mean_charges_e": {"Ba": 1.29, "In": -0.27, "Ge": -0.65}, "charges_of_unlike_sites_e": {"In1": -0.23, "In2": -0.23, "In3": -0.27, "In4": -0.2, "In5": -0.4}, "mean_basin_volumes_Å3": {"Ba": 30.2, "In": 29.7, "Ge": 28.8}}, "structure": {"cell": {"a": 5.034, "c": 11.715}, "sites": [["Ba", "2g", 0, 0.5, 0.2597], ["In", "1a", 0, 0, 0], ["In", "1b", 0.5, 0.5, 0], ["In", "1c", 0.5, 0.5, 0.5], ["In", "2g", 0, 0.5, 0.6219], ["In", "2g", 0, 0.5, 0.8647], ["Ge", "1d", 0, 0, 0.5]], "relaxed_in": "r²SCAN", "starting_structure": "a calculated one from the Alexandria database"}, "ground_state": {"method": "r²SCAN", "program": "our DFT code", "energy_above_hull_meV_per_atom": 24, "magnetic_order": "none"}, "run_times": {"this_property": ["Our DFT code, r²SCAN single point with Bader charges (10 atoms, 294 k-points): 38 s on 4 vCPUs (AMD EPYC)."]}}